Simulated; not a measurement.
{"formula": "LaSe", "space_group": "Fm-3m", "property": "phonon-limited electrical resistivity", "method": {"name": "Harmonic phonons and their coupling to the electrons by linear response in r²SCAN, without spin–orbit coupling, and then the Boltzmann equation, whose result our own script scales to the converged plasma energy", "program": "dft", "known_error": "In our tests it gave 0.35 to 1.6 times the measured resistivities of 37 compounds, and typically 0.85 times."}, "notes": ["The mesh of phonons stands for a supercell 13 Å wide. The electrons' smearing of 0.4 eV, with which the phonons were calculated, can hide a weak charge-density wave. For the sums over the Fermi surface, the phonons and their coupling were interpolated onto a much denser mesh.", "The wire is a square one along an edge of the cubic cell, whose walls scatter every electron diffusely. Wires in other directions may differ: in our two tests on cubic metals, they gave up to 7% more in NiAl, and about twice as much in ReO₃.", "In our tests on 20 superconductors, λ in r²SCAN was typically 1.5 times the value inferred from experiment."], "caution": "Some of these results are doubtful; see the notes after them.", "values": {"resistivity_300K_microohm_cm": 23, "resistivity_rise_300K_percent_per_K": 0.35, "resistivity_77K_microohm_cm": 4.7, "resistivity_of_8nm_wire_along_best_of_three_axes_300K_microohm_cm": 36, "current_weighted_mean_free_path_300K_nm": 5.5, "drude_lifetime_300K_fs": 7.1, "electronic_thermal_conductivity_by_wiedemann_franz_300K_W_per_m_K": 32, "plasma_energy_eV": 5.5, "root_mean_square_fermi_speed_1e6_m_per_s": 0.69, "states_of_both_spins_at_fermi_level_per_eV_per_atom": 0.69, "electron_phonon_coupling_lambda": 0.46, "transport_electron_phonon_coupling": 0.58, "phonon_energy_below_which_half_of_the_transport_coupling_lies_meV": 10, "phonon_energy_below_which_half_of_the_resistivity_at_77K_lies_meV": 9.9}, "measured": ["Measured: electron–phonon coupling constant 0.42 (by McMillan's formula, quoted in Table S2 with specific-heat data).", "Measured: resistivity 50 μΩ cm (NaCl type).", "Measured: resistivity 54.1 μΩ cm."], "structure": {"cell": {"a": 6.08}, "sites": [["La", "4a", 0, 0, 0], ["Se", "4b", 0.5, 0.5, 0.5]], "relaxed_in": "r²SCAN+rVV10", "starting_structure": "a measured one from the Crystallography Open Database"}, "ground_state": {"method": "r²SCAN+rVV10", "program": "dft", "energy_above_hull_meV_per_atom": 0, "magnetic_order": "none"}, "notes_on_the_results": {"notes": ["The values aren't for the structure given, but for the one to which it relaxes again in r²SCAN without dispersion forces, where its volume is 1.3% larger.", "The density of states is averaged over much less than 0.1 eV, and a mean over that range differs from it.", "In μΩ cm, the resistivity is 1207 times the transport coupling, λ_tr, over the square of the plasma energy in eV, times 0.98 for how fully 300 K excites the phonons, and times 1.00 for the rest: the current favours the states that scatter least, and the bands change within kT of the Fermi level. The rise with temperature and the value at 77 K are by Ziman's formula, which at 77 K lay 10 to 80% above the full Boltzmann equation in our tests.", "The mean free path isn't scaled to the converged plasma energy, and its convergence with the mesh for the Fermi surface wasn't checked. With an eighth of the points on the mesh for the Fermi surface, the resistivity comes out 3% lower, and the wire's differs by 3%. The density of states on the mesh for the Fermi surface is 6% below the converged one, so λ is probably about as much too low. The figure that is given for the states at the Fermi level is the converged one, and not the mesh's. There were 2 runs, in which the phonons' mesh, the k-points and the Fermi surface's mesh stood for supercells of the following widths. At 13, 39 and 95 Å, the Fermi surface wasn't well resolved, and λ was 0.45. The run at 13, 39 and 130 Å gave this result. The phonons' own mesh wasn't refined. The phonons were calculated directly at none of the wavevectors that would double the primitive cell, so an instability there could be missed."]}, "run_times": {"this_property": ["r²SCAN single point (2 atoms, 6×6×6 k-mesh): 4 s on 4 vCPUs (AMD EPYC).", "r²SCAN relaxation, 2 runs (2 atoms): 6 s (16×16×16 k-mesh, 2 steps) and 7 s (12×12×12 k-mesh, 4 steps) on 4 vCPUs (AMD EPYC).", "r²SCAN DFPT electron–phonon coupling with its ground state, Boltzmann resistivity and Eliashberg equations, 2 runs (2 atoms, 9×9×9 k-mesh, 3×3×3 q-mesh): 3.8 min (22×22×22 fine k- and q-mesh) and 5.7 min (30×30×30 fine k- and q-mesh) on 16 vCPUs (AMD EPYC).", "Together these used 2.6 vCPU-hours."]}}